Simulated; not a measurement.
{"formula": "UO2Cl2", "space_group": "Pnma", "property": "point defect", "of": {"defect": "O vacancy", "site": ["O", "4c", 0.2999, 0.25, 0.9449]}, "method": {"name": "r²SCAN supercell at one k-point, searched from several starting structures in PBEsol, corrected for its size, and set against HSE06's band edges", "program": "VASP 6.6.1, with our DFT code for the band edges and the permittivity, and pydefect 0.10.1 for the correction", "known_error": "Seven anion vacancies' levels were 0.6 eV from measured ones on average; formation energies were 0.5 eV off for Schottky and Frenkel pairs, nearly all in halides, and a like calculation of neutral oxygen vacancies was 0.8 eV off."}, "notes": ["The remaining notes are on the crystal's structure and ground state.", "Where empty 5f levels set the gap, that in r²SCAN can be far narrower than a hybrid functional's, and we haven't tested it against measurement.", "With spin–orbit coupling a gap in r²SCAN is usually too narrow, so it needn't be nearer the real one than the gap without."], "caution": "Some of these results are doubtful; see the notes after them.", "structure": {"cell": {"a": 5.792, "b": 8.471, "c": 8.79}, "sites": [["U", "4c", 0.0665, 0.25, 0.0699], ["O", "4c", 0.2999, 0.25, 0.9449], ["O", "4c", 0.3334, 0.25, 0.2908], ["Cl", "8d", 0.1824, 0.558, 0.1256]], "relaxed_in": "r²SCAN", "starting_structure": "a measured one from the Crystallography Open Database"}, "values": {"host_band_gap_eV": 3.43, "stable_charges": [2, 1, 0], "further_charges_may_be_stable": true, "transition_levels": [{"charges": "+2/+1", "above_valence_band_eV": 0.48, "below_conduction_band_eV": 2.95}, {"charges": "+1/0", "above_valence_band_eV": 1.77, "below_conduction_band_eV": 1.66}], "formation_energy_with_fermi_level_at_valence_band_top_eV": {"+2": -1.11, "+1": -0.63, "0": 1.14}, "formation_energy_with_fermi_level_in_mid_gap_eV": 1.08, "growth_for_these_energies": {"chemical_potentials_from_elements_at_0_K_eV": {"O": -1.63}, "in_equilibrium_with": ["solid U₂O₃Cl₄ from our own calculations", "solid UO₂Cl (structure by analogy)"]}, "opposite_growth": {"chemical_potentials_from_elements_at_0_K_eV": {"O": -1.55}, "in_equilibrium_with": ["solid UO₂Cl (structure by analogy)", "solid U₁₃O₃₄ from the Materials Project"], "adds_to_formation_energy_eV": 0.07}, "unpaired_electrons": {"+2": 0, "+1": 1, "0": 2}, "capture_of_a_carrier": {"charge_before": 0, "captures": "hole", "zero_phonon_line_eV": 1.77, "relaxation_energy_eV": 0.61, "mean_phonon_energy_meV": 60, "huang_rhys_factor": 10.3, "classical_barrier_to_nonradiative_capture_eV": 0.55, "emission_peak_if_radiative_eV": 1.16, "emission_width_at_300_K_eV": 0.5}}, "ground_state": {"method": "r²SCAN", "program": "our DFT code", "energy_above_hull_meV_per_atom": 0, "magnetic_order": "none"}, "notes_on_the_results": {"notes": ["Charges from +2 to 0 were calculated, in a supercell of 60 atoms whose images lie 10.3 Å apart. There, at one mean-value k-point, away from Γ, VASP relaxed eight defect structures with PBEsol, and then, with r²SCAN, the best at each charge that the defect held. A relaxation stops, often at its first step in the second functional, once it is predicted to gain under 4 meV more in the first or 8 meV in the second, and that gain is counted. One that runs out of steps may have up to 50 meV left. The size correction (after Kumagai and Oba) uses a static permittivity of 5.3 to 14.3 by axis. Of two sites it is on the one that is lowest at a charge of +2, by 0.85 eV in PBEsol. Its other charges were started only there, and on another site its levels may differ.", "Aligned by the mean electrostatic potential, HSE06's valence-band top lies 0.46 eV below r²SCAN's, and its conduction-band bottom 0.84 eV above r²SCAN's, whose gap is 2.14 eV with the supercell's settings. These values leave out spin–orbit coupling, which narrows the ground state's gap by 0.34 eV. Unless it is said below, a deep level stays put while those edges move, so its depth changes by that edge's shift.", "At a charge of +2, its nearest U (at first 1.74 Å away) moves about 0.05 Å outwards. At a charge of +1, with one unpaired electron and 89% of the atoms' spin on one U, its nearest U (at first 1.74 Å away) moves about 0.05 Å outwards. At a charge of 0, with two unpaired electrons and 90% of the atoms' spin on one U, its nearest U (at first 1.74 Å away) moves about 0.1 Å outwards.", "By these energies the crystal can't form from Cl₂ and O₂ at 1000 K and 1 bar (−1.20 eV for Cl and −1.10 eV for O), so the growth that needs the least of those gases is taken, whether or not it is the best.", "At a charge of 0 the defect can capture a hole from the valence-band top, which frees 1.77 eV. The atoms then move, by 2.3 amu^½ Å in mass-weighted distance, and give 0.61 eV to phonons, so the emission peaks at 1.16 eV. Of that relaxation, 0.23 eV is the correction for the cell's size, mostly for the ions' polarisation beyond it. The motion and its forces are only those within the cell. By the forces that set off that motion, the phonons' mean energy is 60 meV, and so the Huang–Rhys factor is 10. That makes the band 0.45 eV wide at half its height in the cold, and 0.50 eV at 300 K. The two states' parabolas cross 0.55 eV up, which is the classical barrier to capture without light. Any error in HSE06's gap passes into these energies. Stiff modes rule the phonons' mean energy, so the Huang–Rhys factor is a lower bound. The hole is taken from its band's edge, though by this method it first traps itself in this crystal, by 0.79 eV, which would lower the zero-phonon line by as much. In our tests in GaN, this method's emission peaks were 0.15 to 0.9 eV too low.", "Much of the conduction-band bottom lies on U, whose 5f levels r²SCAN misplaces, so the defect's levels are less sure than usual. No run was made at a negative charge, since the search stops where PBEsol shows no level of the defect's own for more electrons, so such a state isn't ruled out.", "With the Fermi level at the valence-band top, Cl on O's site and a distant vacancy of Cl together cost 1.1 eV less, so there this vacancy may turn into such a pair.", "With the Fermi level less than 0.63 eV above the valence-band top its energy is below zero, so it would form until it had pushed the Fermi level back.", "By this method, the last hole at a charge of +2 is bound hardly more deeply, if at all, than one that traps itself in the perfect crystal, which gains 0.79 eV with its self-interaction avoided. So it may belong or pass to the host, and that charge may not be stable. Each charge's spin was chosen at a k-point that splits degenerate levels, and in PBEsol unless another came close there, so a higher one may be the true one. HSE06 often makes so wide a gap too narrow, by a few tenths of an eV or, in the widest, by over 2 eV, so levels may lie further from one edge or both than is given, and one just inside the true gap may be missed. The edges' error also passes into the formation energies of charged states, and of those with a shallow or localised carrier."]}, "run_times": {"this_property": ["Our DFT code, r²SCAN single point (20 atoms, 24 k-points): 41 s on 4 vCPUs (AMD EPYC).", "Our DFT code, HSE06 single point with band energies (20 atoms, 36 k-points, bands at 3 k-points): 5.5 min on 16 vCPUs (Intel Xeon).", "Our DFT code, r²SCAN single point with band energies (20 atoms, 54 k-points, bands at 4 k-points): 10 s on 4 vCPUs (AMD EPYC).", "Our DFT code, r²SCAN DFPT Γ-point phonons, permittivity and Born charges with their ground state (20 atoms, 54 k-points, 96-point k-mesh for the field's response in a reduced basis): 18 min on 16 vCPUs (Intel Xeon).", "pydefect, finite-size charge corrections, 9 runs: 2 to 3 s each on 4 vCPUs, summing to 19 s.", "Its runs, timed or not, include those on the perfect crystal, and any on an element, but not those behind its hull of competing phases."]}}